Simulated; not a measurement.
{"formula": "Ta3V4Sn", "space_group": "P4/mmm", "property": "relaxed structure and formation energy", "method": {"name": "r²SCAN", "program": "dft", "known_error": "On magnetic metals in our tests, it missed measured formation enthalpies by 0.08 eV per atom and volumes by 2% on average. Its competing phases and elements may have used any of our builds. Put on one zero, their energies agreed within 0.13 meV per atom in nine of ten, but about one magnetic run in fifty ended in another state."}, "notes": ["A learned potential took the relaxation's first steps, and DFT finished it. No distortion of lower symmetry was looked for, except any that an order of spins or orbitals brings, so the crystal may be unstable against one.", "The values with spin–orbit coupling rest on a further run, with no atom moved and the spins started along c. All the others leave it out.", "The hull is built from a list of measured and predicted phases of these elements, in the same method. Most of those were relaxed by a learned potential and then loosely by DFT, which in a few left the potential's cell as it was.", "In our tests the cohesive energies of 22 transition metals missed by 0.4 eV per atom on average, and a compound carries its elements' errors in proportion.", "The states at the Fermi level are averaged over about 0.1 eV.", "A label such as Ta1 counts that element's sites, in the structure's order.", "The formation energy is relative to bcc Ta, bcc V and grey Sn.", "Our list of phases has no other structure of this formula, so none was compared.", "r²SCAN puts grey tin, the reference for Sn, about 0.1 eV per atom too far below white tin, the metal (against the real difference in Mehl et al., arXiv:2010.07168). So a metal's formation energy can be about 0.1 eV too high for each Sn atom, as our fit to measured intermetallics also finds, with a wide scatter. That changes its energy above the hull only where elemental Sn is a competing phase.", "r²SCAN can give a metal moments that are too large, or that the real one lacks, and can choose the wrong order."], "values": {"formation_energy_eV_per_atom": -0.078, "energy_above_hull_meV_per_atom": 55, "cohesive_energy_eV_per_atom": 5.8, "band_gap_eV": 0.0, "states_at_fermi_level_per_eV_per_atom": 0.61, "unenhanced_sommerfeld_coefficient_mJ_per_K2_per_mol_of_atoms": 1.43, "density_g_per_cm3": 11.05, "volume_Å3_per_atom": 16.25, "magnetic_order": "antiferromagnetic", "kind_of_order_is_decided_in_this_method": true, "net_moment_μB_per_formula_unit": 0.0, "formation_energy_with_spin_orbit_eV_per_atom": -0.081, "band_gap_with_spin_orbit_eV": 0.0, "states_at_fermi_level_with_spin_orbit_per_eV_per_atom": 0.63, "dimensions_of_bonding": 3, "is_polar": false, "nearest_neighbours_Å": {"Ta–V": 2.72, "V–Sn": 2.81}, "neighbours": {"Ta1": "8 V at 2.72 Å and 6 Ta at 3.19 Å", "Ta2": "8 V at 2.81 Å, 2 Ta at 3.19 Å and 4 Sn at 3.19 Å", "Ta3": "8 V at 2.72 Å, 2 Sn at 3.19 Å and 4 Ta at 3.19 Å", "V": "6 Ta (4 at 2.72 and 2 at 2.81 Å), 2 Sn at 2.81 Å and 6 V (1 at 3.03, 4 at 3.19 and 1 at 3.34 Å)", "Sn": "8 V at 2.81 Å and 6 Ta at 3.19 Å"}, "lowest_mixture_of_other_formulas": [{"formula": "TaV2", "space_group": "P6_3/mmc", "share_of_atoms": 0.516, "formation_energy_eV_per_atom": -0.136, "structure_is_by_analogy": true}, {"formula": "Ta13Sn3", "space_group": "Pmmm", "share_of_atoms": 0.25, "formation_energy_eV_per_atom": -0.091, "structure_is_from": "our own calculations"}, {"formula": "V2Sn", "space_group": "I4/mmm", "share_of_atoms": 0.234, "formation_energy_eV_per_atom": -0.17, "structure_is_from": "OQMD"}], "energy_above_that_mixture_meV_per_atom": 55}, "structure": {"cell": {"a": 4.517, "c": 6.37}, "sites": [["Ta", "1a", 0, 0, 0], ["Ta", "1b", 0, 0, 0.5], ["Ta", "1c", 0.5, 0.5, 0], ["V", "4i", 0, 0.5, 0.2381], ["Sn", "1d", 0.5, 0.5, 0.5]], "relaxed_in": "r²SCAN", "before_relaxation": {"source": "a calculated one from the Alexandria database", "space_group": "P4/mmm", "cell": {"a": 4.527, "c": 6.334}, "sites": [["Ta", "1a", 0, 0, 0], ["Ta", "1b", 0, 0, 0.5], ["Ta", "1c", 0.5, 0.5, 0], ["V", "4i", 0, 0.5, 0.2362], ["Sn", "1d", 0.5, 0.5, 0.5]]}}, "notes_on_the_results": {"notes": ["The TaV₂ in the mixture lies 15 meV per atom below a measured form, which is in space group Fd-3m (COD 1527465)."]}, "run_times": {"relaxation_and_ground_state": ["The learned potential PET-OMat, first guess at the structure, which DFT may not use (8 atoms): 8 s on 4 vCPUs (AMD EPYC).", "r²SCAN single point, 16 runs: from 9 s (8 atoms, 64 k-points, spin-polarised) to 73 s (8 atoms, 768 k-points, spin-polarised) on 4 vCPUs (Intel Xeon), summing to 8.9 min.", "r²SCAN single point, 3 runs (16 atoms, spin-polarised): from 11 s to 32 s (both of those: 128 k-points, light settings) on 16 vCPUs, summing to 66 s.", "r²SCAN relaxation, 7 runs (spin-polarised): from 10 s (8 atoms, 294 k-points, 4 steps) to 42 s (8 atoms, 294 k-points, 6 steps) on 16 vCPUs, summing to 2.4 min.", "r²SCAN single point, 2 runs (16 atoms, 128 k-points, spin-polarised, light settings): 55 to 81 s each on 16 vCPUs.", "r²SCAN single point with band energies (16 atoms, 384 k-points, bands at 111 k-points, spin-polarised): 34 s on 16 vCPUs (AMD EPYC).", "r²SCAN single point with density of states (16 atoms, 147 k-points, 1,176-point k-mesh for the density of states, spin-polarised): 41 s on 16 vCPUs (Intel Xeon).", "r²SCAN+SOC single point with density of states (16 atoms, 147 k-points, 1,176-point k-mesh for the density of states): 64 s on 16 vCPUs (AMD EPYC).", "Together these used 2.8 vCPU-hours."]}}